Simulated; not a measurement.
{"series": "ZnO with 4 X on cation sites, in a cell of 48 formula units, as a film at -3% strain", "what_changes": "the element X", "about": "These values are gathered from the members' own records, and the series may have further members that aren't given here. A pair of members is compared in the methods that have both. The methods disagree on it if two put it in opposite orders, each by more than any stated margin, and it's otherwise too close to tell if one is within that margin. Signs are counted likewise. A percentage is null where the mean size is within the margin. Agreement between methods doesn't show that they're right.", "quantities": [{"quantity": "the wurtzite phase's gap, in eV", "methods_and_checks": ["DFT, from structures that the learned potential PET-MAD proposed. Each semilocal functional has its own relaxations, and any other method is a single point on those of r²SCAN+rVV10. A film is a bulk cell, strained from its own composition's stress-free wurtzite phase. The gap counts a defect's level. The nearest checks against measurements follow. The HSE06 gap, against AlScN, AlBN, AlYN and ZnMgO films: 12% off on 13 values (mark 10%); the changes are 39% off; 7 of 8 go the right way. This missed our marks."], "members": [{"member": "Be", "r²SCAN+rVV10": 1.43, "r²SCAN": 1.47, "PBEsol": 0.92, "LDA": 1.03, "HSE06": 2.77}, {"member": "Ca", "r²SCAN+rVV10": 1.41, "r²SCAN": 1.45, "PBEsol": 0.92, "LDA": 1.01, "HSE06": 2.74}, {"member": "Cd", "r²SCAN+rVV10": 0.99, "r²SCAN": 1.03, "PBEsol": 0.51, "LDA": 0.59, "HSE06": 2.3}], "agreement": {"margin": 0.03, "all methods": {"on_each_member's_sign": {"agree": 3, "disagree": 0}, "on_each_pair's_order": {"agree": 2, "disagree": 0, "too_close_to_tell": 1}}, "r²SCAN against r²SCAN+rVV10": {"on_each_member's_sign": {"agree": 3, "disagree": 0}, "on_each_pair's_order": {"agree": 2, "disagree": 0, "too_close_to_tell": 1}, "mean_difference": 0.04, "mean_absolute_difference_as_percent_of_the_mean_size": 3.1, "mean_absolute_difference_in_changes_between_members_as_percent_of_their_mean_size": 0.0}, "PBEsol against r²SCAN+rVV10": {"on_each_member's_sign": {"agree": 3, "disagree": 0}, "on_each_pair's_order": {"agree": 2, "disagree": 0, "too_close_to_tell": 1}, "mean_difference": -0.493, "mean_absolute_difference_as_percent_of_the_mean_size": 38.6, "mean_absolute_difference_in_changes_between_members_as_percent_of_their_mean_size": 6.8}, "LDA against r²SCAN+rVV10": {"on_each_member's_sign": {"agree": 3, "disagree": 0}, "on_each_pair's_order": {"agree": 2, "disagree": 0, "too_close_to_tell": 1}, "mean_difference": -0.4, "mean_absolute_difference_as_percent_of_the_mean_size": 31.3, "mean_absolute_difference_in_changes_between_members_as_percent_of_their_mean_size": 0.0}, "HSE06 against r²SCAN+rVV10": {"on_each_member's_sign": {"agree": 3, "disagree": 0}, "on_each_pair's_order": {"agree": 2, "disagree": 0, "too_close_to_tell": 1}, "mean_difference": 1.33, "mean_absolute_difference_as_percent_of_the_mean_size": 103.9, "mean_absolute_difference_in_changes_between_members_as_percent_of_their_mean_size": 6.8}}}, {"quantity": "the barrier to uniform reversal by the layered hexagonal structure, in meV per formula unit", "methods_and_checks": ["DFT, from structures that the learned potential PET-MAD proposed. Each semilocal functional has its own relaxations, and any other method is a single point on those of r²SCAN+rVV10. A film is a bulk cell, strained from its own composition's stress-free wurtzite phase. A barrier is its top over the starting state, so it leaves out the larger climb from any lower structure on the way. Barriers have no measured values. The nearest checks against measurements follow, for r²SCAN+rVV10. The steepest slope of a uniform reversal's energy against its polarisation, in stress-free cells, against alloy films' coercive fields: 4.0 times as large on 9 values (mark 50%). This missed our marks. In clamped AlScN it's 6 times. Films switch by nuclei and moving walls. That slope's relative changes, against those of coercive fields: the changes are 39% off; 12 of 14 go the right way. This met our marks."], "members": [{"member": "Be", "r²SCAN+rVV10": 362.3, "r²SCAN": 343.7, "PBEsol": 334.7, "LDA": 370.8, "HSE06": 352.4}, {"member": "Ca", "r²SCAN+rVV10": 340.6, "r²SCAN": 329.2, "PBEsol": 314.1, "LDA": 345.2, "HSE06": 349.4}, {"member": "Cd", "r²SCAN+rVV10": 375.2, "r²SCAN": 361.4, "PBEsol": 345.3, "LDA": 377.5, "HSE06": 380.9}], "agreement": {"margin": 2.0, "all methods": {"on_each_member's_sign": {"agree": 3, "disagree": 0}, "on_each_pair's_order": {"agree": 3, "disagree": 0}}, "r²SCAN against r²SCAN+rVV10": {"on_each_member's_sign": {"agree": 3, "disagree": 0}, "on_each_pair's_order": {"agree": 3, "disagree": 0}, "mean_difference": -14.6, "mean_absolute_difference_as_percent_of_the_mean_size": 4.1, "mean_absolute_difference_in_changes_between_members_as_percent_of_their_mean_size": 20.8}, "PBEsol against r²SCAN+rVV10": {"on_each_member's_sign": {"agree": 3, "disagree": 0}, "on_each_pair's_order": {"agree": 3, "disagree": 0}, "mean_difference": -28.0, "mean_absolute_difference_as_percent_of_the_mean_size": 7.8, "mean_absolute_difference_in_changes_between_members_as_percent_of_their_mean_size": 9.8}, "LDA against r²SCAN+rVV10": {"on_each_member's_sign": {"agree": 3, "disagree": 0}, "on_each_pair's_order": {"agree": 3, "disagree": 0}, "mean_difference": 5.13, "mean_absolute_difference_as_percent_of_the_mean_size": 1.4, "mean_absolute_difference_in_changes_between_members_as_percent_of_their_mean_size": 17.9}, "HSE06 against r²SCAN+rVV10": {"on_each_member's_sign": {"agree": 3, "disagree": 0}, "on_each_pair's_order": {"agree": 3, "disagree": 0}, "mean_difference": 1.53, "mean_absolute_difference_as_percent_of_the_mean_size": 2.3, "mean_absolute_difference_in_changes_between_members_as_percent_of_their_mean_size": 54.0}}}, {"quantity": "the barrier on the lowest free path found, in meV per formula unit", "methods_and_checks": ["DFT, from structures that the learned potential PET-MAD proposed. Each semilocal functional has its own relaxations, and any other method is a single point on those of r²SCAN+rVV10. A film is a bulk cell, strained from its own composition's stress-free wurtzite phase. A barrier is its top over the starting state, so it leaves out the larger climb from any lower structure on the way. On a free path the rows of atoms needn't reverse in step, so its barrier depends on the cell's size. The main method is r²SCAN+rVV10. The other methods have only the saddle that is highest in the main one. Barriers have no measured values. The nearest checks against measurements follow, for r²SCAN+rVV10. The steepest slope of a uniform reversal's energy against its polarisation, in stress-free cells, against alloy films' coercive fields: 4.0 times as large on 9 values (mark 50%). This missed our marks. In clamped AlScN it's 6 times. Films switch by nuclei and moving walls. That slope's relative changes, against those of coercive fields: the changes are 39% off; 12 of 14 go the right way. This met our marks."], "members": [{"member": "Be", "r²SCAN+rVV10": 76.7, "r²SCAN": 69.0, "PBEsol": 66.9, "LDA": 76.3, "HSE06": 62.0}, {"member": "Ca", "r²SCAN+rVV10": 66.7, "r²SCAN": 59.9, "PBEsol": 57.6, "LDA": 66.3, "HSE06": 54.1}, {"member": "Cd", "r²SCAN+rVV10": 76.4, "r²SCAN": 68.6, "PBEsol": 65.8, "LDA": 75.3, "HSE06": 61.0}], "agreement": {"margin": 2.0, "all methods": {"on_each_member's_sign": {"agree": 3, "disagree": 0}, "on_each_pair's_order": {"agree": 2, "disagree": 0, "too_close_to_tell": 1}}, "r²SCAN against r²SCAN+rVV10": {"on_each_member's_sign": {"agree": 3, "disagree": 0}, "on_each_pair's_order": {"agree": 2, "disagree": 0, "too_close_to_tell": 1}, "mean_difference": -7.43, "mean_absolute_difference_as_percent_of_the_mean_size": 10.1, "mean_absolute_difference_in_changes_between_members_as_percent_of_their_mean_size": 10.0}, "PBEsol against r²SCAN+rVV10": {"on_each_member's_sign": {"agree": 3, "disagree": 0}, "on_each_pair's_order": {"agree": 2, "disagree": 0, "too_close_to_tell": 1}, "mean_difference": -9.83, "mean_absolute_difference_as_percent_of_the_mean_size": 13.4, "mean_absolute_difference_in_changes_between_members_as_percent_of_their_mean_size": 15.0}, "LDA against r²SCAN+rVV10": {"on_each_member's_sign": {"agree": 3, "disagree": 0}, "on_each_pair's_order": {"agree": 2, "disagree": 0, "too_close_to_tell": 1}, "mean_difference": -0.633, "mean_absolute_difference_as_percent_of_the_mean_size": 0.9, "mean_absolute_difference_in_changes_between_members_as_percent_of_their_mean_size": 7.0}, "HSE06 against r²SCAN+rVV10": {"on_each_member's_sign": {"agree": 3, "disagree": 0}, "on_each_pair's_order": {"agree": 2, "disagree": 0, "too_close_to_tell": 1}, "mean_difference": -14.2, "mean_absolute_difference_as_percent_of_the_mean_size": 19.4, "mean_absolute_difference_in_changes_between_members_as_percent_of_their_mean_size": 28.0}}}, {"quantity": "the polarisation that reverses by the layered hexagonal structure, in μC/cm²", "methods_and_checks": ["DFT, from structures that the learned potential PET-MAD proposed. Each semilocal functional has its own relaxations, and any other method is a single point on those of r²SCAN+rVV10. A film is a bulk cell, strained from its own composition's stress-free wurtzite phase. The nearest checks against measurements follow, for r²SCAN+rVV10. The polarisation, against the remanent one of AlScN, AlBN, AlYN, AlGdN, GaScN and ZnMgO films: 7% off on 15 values (mark 10%); the changes are 37% off; 6 of 6 go the right way. This met our marks."], "members": [{"member": "Be", "r²SCAN+rVV10": 101.4, "r²SCAN": 100.4, "PBEsol": 101.2, "LDA": 104.5}, {"member": "Ca", "r²SCAN+rVV10": 94.8, "r²SCAN": 93.9, "PBEsol": 94.9, "LDA": 97.8}, {"member": "Cd", "r²SCAN+rVV10": 97.2, "r²SCAN": 96.1, "PBEsol": 97.1, "LDA": 100.3}], "agreement": {"margin": 0.3, "all methods": {"on_each_member's_sign": {"agree": 3, "disagree": 0}, "on_each_pair's_order": {"agree": 3, "disagree": 0}}, "r²SCAN against r²SCAN+rVV10": {"on_each_member's_sign": {"agree": 3, "disagree": 0}, "on_each_pair's_order": {"agree": 3, "disagree": 0}, "mean_difference": -1.0, "mean_absolute_difference_as_percent_of_the_mean_size": 1.0, "mean_absolute_difference_in_changes_between_members_as_percent_of_their_mean_size": 3.0}, "PBEsol against r²SCAN+rVV10": {"on_each_member's_sign": {"agree": 3, "disagree": 0}, "on_each_pair's_order": {"agree": 3, "disagree": 0}, "mean_difference": -0.0667, "mean_absolute_difference_as_percent_of_the_mean_size": 0.1, "mean_absolute_difference_in_changes_between_members_as_percent_of_their_mean_size": 4.5}, "LDA against r²SCAN+rVV10": {"on_each_member's_sign": {"agree": 3, "disagree": 0}, "on_each_pair's_order": {"agree": 3, "disagree": 0}, "mean_difference": 3.07, "mean_absolute_difference_as_percent_of_the_mean_size": 3.1, "mean_absolute_difference_in_changes_between_members_as_percent_of_their_mean_size": 1.5}}}]}